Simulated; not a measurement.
{"formula": "Ge2SeS", "space_group": "Pmc2_1", "property": "vacancy", "of": {"defect": "Se vacancy", "charge": 0}, "method": {"name": "r²SCAN+rVV10 supercell, relaxed in a fixed cell", "program": "dft", "known_error": "In 25 pure metals the vacancy's energy was 0.3 eV from the measured one on average and up to 1.1 eV off, and five vacancies other than O's in compounds with a gap were 0.2 to 1.1 eV too low; no alloy or metallic compound was checked, and of magnetic compounds only two oxides, whose O vacancies were 0.3 and 0.9 eV too high."}, "notes": ["It is in a supercell of 64 atoms that repeats every 11.7 Å.", "In the compound the chemical potential of Se is at most its element's, and wherever it is lower, the vacancy costs less by as much.", "Only the neutral defect was calculated, though in a crystal with a gap a charged one may cost less.", "The remaining notes are on the crystal's structure and ground state.", "The gap in r²SCAN+rVV10 is typically 20 to 30% too narrow, by our tests."], "structure": {"cell": {"a": 3.703, "b": 4.499, "c": 10.748}, "sites": [["Ge", "2a", 0, 0.1086, 0], ["Ge", "2b", 0.5, 0.3558, 0.2485], ["Se", "2a", 0, 0.2617, 0.7685], ["S", "2b", 0.5, 0.2392, 0.4682]], "relaxed_in": "r²SCAN+rVV10", "starting_structure": "a calculated one from the Materials Project"}, "values": {"formation_energy_with_its_atom_put_in_its_element_eV": 2.37, "the_same_with_no_atom_moved_eV": 2.83, "element_as": "trigonal Se (space group P3_121)", "change_of_net_moment_muB": 0.0}, "ground_state": {"method": "r²SCAN+rVV10", "program": "dft", "energy_above_hull_meV_per_atom": 31, "magnetic_order": "none"}, "notes_on_the_results": {"notes": ["Relaxing moves the nearest atoms: 3 Ge by 0.28 to 0.46 Å inwards. The distances that shorten by 0.4 Å or more, to under 3.6 Å, are 1 Ge–Ge from 3.70 to 2.97 Å and 2 Ge–Ge from 4.07 to 3.34 Å.", "The crystal's gap in r²SCAN+rVV10 is 1.24 eV, and the vacancy leaves no level deep in it, and no free electrons or holes. Its filled levels lie in the valence band or near it, so any electrons that it frees lie that low, which doesn't rule out a deep donor.", "A learned potential (PET-OMat) gave DFT its first guess, and found no other low minimum by pushing the atoms around this vacancy. From the undistorted crystal, DFT reached the same energy."]}, "run_times": {"this_property": ["The learned potential PET-OMat, relaxations of a supercell with a vacancy (63 atoms, 1 defect position): 42 s on 16 vCPUs (AMD EPYC).", "r²SCAN+rVV10 relaxation in a fixed cell, 3 runs (9 k-points): from 63 s (64 atoms, 5 steps) to 67 s (63 atoms, 6 steps) on 16 vCPUs (AMD EPYC), summing to 3.3 min.", "r²SCAN+rVV10 single point, 6 runs (63 atoms): from 31 s (9 k-points) to 60 s (9 k-points, spin-polarised) on 16 vCPUs (AMD EPYC), summing to 5.0 min.", "r²SCAN+rVV10 single point, 2 runs (8 atoms): 13 s (72 k-points) and 15 s (128 k-points) on 4 vCPUs (AMD EPYC).", "Together these used 2.4 vCPU-hours.", "Its runs, timed or not, include those on the perfect crystal, but not any shared ones behind its element's energy."]}}